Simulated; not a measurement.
{"formula": "Ca2Ga2Se2S3", "space_group": "P-3m1", "property": "band gap under pressure", "method": {"name": "r²SCAN+rVV10, from cells of slightly less and more volume with the shape and atoms relaxed, at 0 K", "program": "dft", "known_error": "In our tests of r²SCAN on nine mostly stiff crystals without moments, the gap's dE/d ln V was on average 1.0 eV from the measured one and its dE/dP 7 meV per GPa, though a soft crystal's error per GPa can be many times that."}, "notes": ["Its molecules, chains or layers are only weakly bound to one another, so the modulus, and any slope per GPa, is rough.", "The remaining notes are on the crystal's structure and ground state.", "The gap in r²SCAN+rVV10 is typically 20 to 30% too narrow, by our tests."], "values": {"gap_slope_with_pressure_meV_per_GPa": 63.2, "gap_slope_with_log_volume_eV": -2.39, "least_direct_gap_slope_with_log_volume_eV": -2.39, "hydrostatic_bulk_modulus_GPa": 37.8}, "structure": {"cell": {"a": 3.933, "c": 16.138}, "sites": [["Ca", "2d", "1/3", "2/3", 0.1033], ["Ga", "2d", "1/3", "2/3", 0.6662], ["Se", "2d", "1/3", "2/3", 0.3991], ["S", "1a", 0, 0, 0], ["S", "2d", "1/3", "2/3", 0.8012]], "relaxed_in": "r²SCAN+rVV10", "starting_structure": "a calculated one, made by putting other elements into a structure from the Materials Project or the Crystallography Open Database and relaxing it with the learned potential PET-OMat"}, "ground_state": {"method": "r²SCAN+rVV10", "program": "dft", "energy_above_hull_meV_per_atom": 35, "band_gap_eV": 1.31, "magnetic_order": "none"}, "notes_on_the_results": {"notes": ["With 2% less and more volume (steps of 0.02 in ln V), and the shape and atoms relaxed, the pressure changes by +0.86 and −0.66 GPa, which is a bulk modulus of 37.8 GPa. Each 1% of volume changes a by 0.23% and c by 0.54%.", "The r²SCAN+rVV10 gap changes by +52 meV when squeezed and by −44 meV when stretched, so dE/d ln V is −2.39 eV and dE/dP is 63.2 meV per GPa.", "The gap stays direct, so the least direct gap has nearly the same slope."]}, "run_times": {"this_property": ["r²SCAN+rVV10 relaxation in a fixed cell, 7 runs (9 atoms, 225 k-points): from 8 s (1 step) to 11 s (5 steps) on 16 vCPUs (AMD EPYC), summing to 66 s.", "r²SCAN+rVV10 single point with band energies, 3 runs (9 atoms, 72 k-points, bands at 33 k-points): 14 to 15 s each on 4 vCPUs (AMD EPYC), summing to 43 s.", "Together these used 20 vCPU-minutes."]}}